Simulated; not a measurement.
{"title": "Electromigration barriers: the Ru vacancy on Ru(10-12)", "crystal": {"formula": "Ru", "structure": "hcp", "space group": "P6_3/mmc (194)", "r²SCAN conventional cell's edges in Å, and its angles": [2.704, 2.704, 4.262, 90.0, 90.0, 120.0]}, "face": "An ideal cut, bare and relaxed, with no search for a reconstruction. Of this plane's 2 ideal cuts it's the lowest in r²SCAN. Those cuts are all between whole layers. A face with only part of its top layer wasn't among them, and can be lower.", "method": "Plane-wave PAW DFT, in a periodic slab of 72 atoms, 8.8 Å thick, with its lowest layers held, about 15 Å of vacuum and a dipole correction, at the perfect crystal's lattice at 0 K, with no spin–orbit coupling or zero-point energy. The learned potential PET-MAD proposed the starting structures, and gives none of the values. Structures and vibrations are r²SCAN's, without spin, with 0.25 eV of Gaussian smearing and k-points about 0.25 Å⁻¹ apart. Energies are single points on an interpolated mesh that is twice as fine, extrapolated from 0.15 eV of smearing to none, each with a search for lower electronic and magnetic states at 0.31 Å⁻¹. PBEsol and RPBE take those structures, scaled to their own volumes of the crystal. The smooth cutoff's middle is 450 eV in r²SCAN and 360 eV in the others. The vibrations of the saddle of hop 4 were run separately, in 4 minutes on an H100, and aren't among its listed runs.", "lab_check": "This method missed its lab check. The main method differed from 11 measured barriers of a metal's own adatom, on faces of Al, Cu, Ir, Rh and W, by 22% on average (9 too high), and gave no value for 1 more. Our limit for passing is 20%. Vacancies, formation energies and compounds' faces are unchecked.", "our_tests": "In r²SCAN, on pure metals, larger slabs moved 47 defects' easiest barriers on average by 5% of their mean size (0.29 eV at most, and 8 by over 10%), their formation energies by 10% (0.22 eV, and 22), and 39 activation energies by 4% (0.28 eV, and 7). Denser k-points moved barriers and activation energies by under 1% on average, and δD's prefactor by up to twofold. Compounds' faces weren't tested so. A search can miss a lower form or route. ", "about": "As this defect travels it carries 1 Ru atom the other way. A migration barrier is the highest saddle of the lowest route found on which the defect advances without end, over the lowest form that has the same atoms, which needn't lie on that route. How much it carries depends on its number too, so the activation energy adds its formation energy, with atoms taken from or given to the bulk. δD is its number per area in equilibrium, with its vibrations' entropy, times its diffusion coefficient and an atom's volume, on a terrace with no steps or thermal expansion. Neither δD nor the activation energy is given where it forms for under 0.15 eV in this slab, since a face with so cheap a defect wouldn't stay as it was cut. Rates are from classical harmonic transition-state theory, with the forms in equilibrium with each other, and are poor for barriers under about 0.15 eV. All methods use r²SCAN's vibrations of all the free atoms, in which any mode under 0.9 THz counts as that, but for a saddle's unstable one. Diffusion is that of a walk on the listed hops. A hop with no prefactor of its own takes that of r²SCAN's limiting one, and a form with no vibrations of its own takes the entropy of r²SCAN's lowest. The walk's count of parallel paths can be threefold off. The temperatures stand for a working chip, an accelerated test and the hottest step in making its wiring, at zero pressure. The current's force isn't calculated here. Lengths are in Å, volumes in Å³, charges in e and moments in μB. Directions have three indices. Bader charges are rough, and are left out where the program found their basins unstable.", "search": {"about": "The potential tried hops of near atoms into an empty site, and of two in a chain where one alone fell back. The defect had to stay within about 5 Å across, with at most three further misplaced atoms or empty sites, and no deeper than 1.6 Å. It sought no saddle over 7 eV. r²SCAN screened the likely hops by single points, and refined the lowest routes by climbing-image elastic bands.", "on the potential": {"forms": 3, "elastic bands": 44}, "in r²SCAN": {"single points": 10, "relaxations": 3, "elastic bands": 4}}, "formation energy of its lowest form, eV": {"r²SCAN": 0.84, "PBEsol": 0.87, "RPBE": 0.77, "spread": "0.11 eV, or 13% of their mean size"}, "supercell": [[8.1127, -6.3327, 0.0], [8.1127, 6.3327, 0.0], [0.0, 0.0, 24.0]], "top layers of the clean face, in r²SCAN": {"Ru": {"mean Bader charge": -0.03, "mean moment": 0.0}}, "forms, with energies over each method's lowest": [{"form": 1, "energy, eV": {"r²SCAN": 0.0, "PBEsol": 0.0, "RPBE": 0.0}, "in r²SCAN": {"parts": [{"part": "Ru vacancy", "site's depth under the top": 0.0, "neighbours": {"Ru": "1 at 2.42, 2 at 2.61, 2 at 2.63, 2 at 2.76"}, "neighbours in the perfect cell": {"Ru": "1 at 2.48, 4 at 2.59, 2 at 2.70"}}], "structure": {"elements, in order": "Ru71", "positions": [[8.1127, -4.1442, 6.5], [9.4648, -2.1327, 7.5508], [1.3521, 0.4563, 8.0761], [8.1127, -3.8648, 9.1269], [8.1127, -1.2759, 9.6523], [10.8169, -4.1442, 6.5], [12.169, -2.1327, 7.5508], [4.0563, 0.4563, 8.0761], [10.8169, -3.8648, 9.1269], [10.8169, -1.2759, 9.6523], [5.4085, 2.1885, 6.5], [6.7606, 4.2, 7.5508], [6.7606, 0.4563, 8.0761], [5.4085, 2.4679, 9.1269], [13.5211, -1.2759, 9.6523], [8.1127, 2.1885, 6.5], [9.4648, 4.2, 7.5508], [9.4648, 0.4563, 8.0761], [8.1127, 2.4679, 9.1269], [8.1127, 5.0568, 9.6523], [10.8169, 2.1885, 6.5], [4.0563, -2.1327, 7.5508], [12.169, 0.4563, 8.0761], [10.8169, 2.4679, 9.1269], [2.7042, -1.2759, 9.6523], [5.4085, -4.1442, 6.5], [6.7606, -2.1327, 7.5508], [14.8732, 0.4563, 8.0761], [5.4085, -3.8648, 9.1269], [5.4085, -1.2759, 9.6523], [1.3436, 0.7156, 10.6791], [9.4588, -3.0127, 11.2413], [8.1127, -1.0101, 12.2706], [8.1128, -4.7751, 12.8832], [9.4748, -2.7491, 13.8105], [9.4483, -0.1095, 14.3261], [4.051, 0.7239, 10.6692], [12.173, -3.0085, 11.2312], [10.8011, -1.0322, 12.2836], [2.7059, 1.5708, 12.7935], [12.1756, -2.7483, 13.8575], [12.1448, -0.1307, 14.3237], [2.7576, 1.8479, 15.2626], [6.7634, 0.7221, 10.6614], [6.7631, 3.3256, 11.2341], [13.5267, -1.0081, 12.283], [5.4088, 1.5726, 12.7986], [6.766, 3.5699, 13.8518], [14.85, -0.1153, 14.2987], [5.3911, 1.8659, 15.2586], [9.462, 0.7222, 10.6615], [9.4624, 3.3255, 11.234], [8.1127, 5.3301, 12.286], [8.1128, 1.5834, 12.8125], [9.4597, 3.57, 13.8517], [1.3758, -0.1151, 14.2989], [8.1129, 1.875, 15.2787], [12.1744, 0.7239, 10.6692], [4.0525, -3.0085, 11.2313], [2.6987, -1.0081, 12.283], [10.8166, 1.5727, 12.7987], [4.0499, -2.748, 13.8576], [4.0808, -0.1305, 14.3238], [10.8346, 1.8666, 15.2588], [14.8818, 0.7155, 10.679], [6.7666, -3.0127, 11.2413], [5.4244, -1.0321, 12.2835], [13.5196, 1.5708, 12.7934], [6.7505, -2.7497, 13.8107], [6.7774, -0.1099, 14.3258], [13.468, 1.8472, 15.2625]]}}}, {"form": 2, "energy, eV": {"r²SCAN": 0.68, "PBEsol": 0.8, "RPBE": 0.62}, "in r²SCAN": {"parts": [{"part": "Ru vacancy", "site's depth under the top": 0.9}]}}, {"form": 3, "energy, eV": {"r²SCAN": 1.18, "PBEsol": 1.34, "RPBE": 1.1}, "in r²SCAN": {"parts": [{"part": "Ru vacancy", "site's depth under the top": 1.4}]}}], "hops, with energies likewise": [{"hop": 1, "from form": 1, "to form": 1, "moves": ["Ru goes 2.81 Å, from Ru's site to Ru's site"], "saddle, eV": {"r²SCAN": 1.14, "PBEsol": 1.24, "RPBE": 1.08}, "r²SCAN Vineyard prefactor from form 1, THz": 3.6}, {"hop": 2, "from form": 2, "to form": 1, "moves": ["Ru goes 2.56 Å, from Ru's site to Ru's site"], "saddle, eV": {"r²SCAN": 1.52, "PBEsol": 1.63, "RPBE": 1.4}}, {"hop": 3, "from form": 1, "to form": 3, "moves": ["Ru goes 2.58 Å, from Ru's site to Ru's site"], "saddle, eV": {"r²SCAN": 2.15, "PBEsol": 2.32, "RPBE": 2.05}, "r²SCAN Vineyard prefactor from form 1, THz": 120.0}, {"hop": 4, "from form": 3, "to form": 2, "moves": ["Ru goes 2.74 Å, from Ru's site to Ru's site"], "saddle, eV": {"r²SCAN": 2.07, "PBEsol": 2.38, "RPBE": 2.06}, "r²SCAN Vineyard prefactor from form 1, THz": 1800.0}], "directions": {"along [010]": {"the hops in one period of r²SCAN's route, each in some orientation and sense": [1], "limiting hop": {"r²SCAN": 1, "PBEsol": 1, "RPBE": 1}, "migration barrier, eV": {"r²SCAN": 1.14, "PBEsol": 1.24, "RPBE": 1.08, "spread": "0.16 eV, or 14% of their mean size"}, "activation energy, with its formation, eV": {"r²SCAN": 1.99, "PBEsol": 2.11, "RPBE": 1.84, "spread": "0.27 eV, or 13% of their mean size"}, "rates": {"r²SCAN Vineyard prefactor from form 1, in the fixed cell, THz": 3.6, "log10 of the passages over one such saddle each way, per second, over the number of defects in the lowest form": {"100 °C": {"r²SCAN": -2.9, "PBEsol": -4.1, "RPBE": -2.0, "spread": 2.1}, "300 °C": {"PBEsol": 1.7, "RPBE": 3.1}, "400 °C": {"r²SCAN": 4.0, "PBEsol": 3.3, "RPBE": 4.5, "spread": 1.2}}}, "log10 of the defect's own diffusion coefficient at 300 °C, in cm²/s": {"r²SCAN": -12.6, "PBEsol": -13.5, "RPBE": -12.0}, "log10 of δD, in cm³/s": {"100 °C": {"r²SCAN": -37.0, "PBEsol": -38.7, "RPBE": -35.1, "spread": 3.6}, "300 °C": {"r²SCAN": -27.7, "PBEsol": -28.7, "RPBE": -26.4, "spread": 2.3}, "400 °C": {"r²SCAN": -25.1, "PBEsol": -26.0, "RPBE": -24.0, "spread": 2.0}}, "limiting saddle, in r²SCAN": {"moving atoms": [{"element": "Ru", "off the straight line": 0.02, "neighbours": {"Ru": "1 at 2.36, 1 at 2.37, 2 at 2.71"}, "Bader charge": 0.0, "moment": 1.24}], "structure": {"elements, in order": "Ru71", "positions": [[8.1127, -4.1442, 6.5], [9.4648, -2.1327, 7.5508], [1.3521, 0.4563, 8.0761], [8.1127, -3.8648, 9.1269], [8.1127, -1.2759, 9.6523], [10.8169, -4.1442, 6.5], [12.169, -2.1327, 7.5508], [4.0563, 0.4563, 8.0761], [10.8169, -3.8648, 9.1269], [10.8169, -1.2759, 9.6523], [5.4085, 2.1885, 6.5], [6.7606, 4.2, 7.5508], [6.7606, 0.4563, 8.0761], [5.4085, 2.4679, 9.1269], [13.5211, -1.2759, 9.6523], [8.1127, 2.1885, 6.5], [9.4648, 4.2, 7.5508], [9.4648, 0.4563, 8.0761], [8.1127, 2.4679, 9.1269], [8.1127, 5.0568, 9.6523], [10.8169, 2.1885, 6.5], [4.0563, -2.1327, 7.5508], [12.169, 0.4563, 8.0761], [10.8169, 2.4679, 9.1269], [2.7042, -1.2759, 9.6523], [5.4085, -4.1442, 6.5], [6.7606, -2.1327, 7.5508], [14.8732, 0.4563, 8.0761], [5.4085, -3.8648, 9.1269], [5.4085, -1.2759, 9.6523], [1.3521, 0.7211, 10.6919], [9.4648, -3.0013, 11.2211], [8.1118, -1.0112, 12.2671], [8.1358, -4.7712, 12.8974], [9.4648, -2.6625, 13.7612], [9.4648, -0.0934, 14.3083], [4.0477, 0.7165, 10.6808], [12.1596, -3.0249, 11.2499], [10.8178, -1.0112, 12.2671], [2.6811, 1.5615, 12.8974], [12.1838, -2.73, 13.8406], [12.1387, -0.1233, 14.3319], [1.352, 1.8419, 15.2465], [6.7511, 0.7241, 10.6575], [6.7567, 3.315, 11.2293], [13.5166, -1.0236, 12.3003], [5.4059, 1.5661, 12.8001], [6.7661, 3.5748, 13.8582], [14.856, -0.1066, 14.3202], [5.4412, 1.8443, 15.2703], [9.4648, 0.7265, 10.6581], [9.4648, 3.3196, 11.2341], [8.0804, 5.3049, 12.2512], [8.1004, 1.5764, 12.795], [9.4648, 3.5287, 13.874], [1.3521, -0.2895, 14.2141], [8.0746, 1.8681, 15.2678], [12.1785, 0.7241, 10.6575], [4.0602, -3.0176, 11.2294], [2.7366, -1.0278, 12.2512], [10.8292, 1.5764, 12.795], [4.0507, -2.7579, 13.8582], [4.0736, -0.1066, 14.3202], [10.855, 1.868, 15.2678], [14.8818, 0.7165, 10.6807], [6.77, -3.0249, 11.2499], [5.413, -1.0236, 12.3003], [13.5237, 1.5661, 12.8001], [6.7458, -2.73, 13.8406], [6.7908, -0.1233, 14.3319], [13.4883, 1.8443, 15.2703]]}}}, "across [010]": {"the hops in one period of r²SCAN's route, each in some orientation and sense": [3, 4, 2], "limiting hop": {"r²SCAN": 3, "PBEsol": 4, "RPBE": 4}, "migration barrier, eV": {"r²SCAN": 2.15, "PBEsol": 2.38, "RPBE": 2.06, "spread": "0.32 eV, or 15% of their mean size"}, "activation energy, with its formation, eV": {"r²SCAN": 3.0, "PBEsol": 3.25, "RPBE": 2.82, "spread": "0.43 eV, or 14% of their mean size"}, "rates": {"r²SCAN unstable mode, i THz": 3.0, "r²SCAN Vineyard prefactor from form 1, in the fixed cell, THz": 120.0, "prefactor in a method with another limiting hop or lowest form, from r²SCAN's vibrations of those, as used, THz": {"PBEsol": 1800.0, "RPBE": 1800.0}, "log10 of the passages over one such saddle each way, per second, over the number of defects in the lowest form": {"100 °C": {"r²SCAN": -15.0}, "300 °C": {"r²SCAN": -4.9}, "400 °C": {"r²SCAN": -2.1, "RPBE": -0.1}}}, "log10 of the defect's own diffusion coefficient at 300 °C, in cm²/s": {"r²SCAN": -19.0}, "log10 of δD, in cm³/s": {"100 °C": {"r²SCAN": -48.1}, "300 °C": {"r²SCAN": -34.0}, "400 °C": {"r²SCAN": -30.1}}, "doubts": ["Some of these results are doubtful; see the notes after them."], "limiting saddle, in r²SCAN": {"moving atoms": [{"element": "Ru", "off the straight line": 0.18, "neighbours": {"Ru": "1 at 2.41, 2 at 2.43, 1 at 2.89, 1 at 3.00"}, "Bader charge": 0.03, "moment": 1.31}], "structure": {"elements, in order": "Ru71", "positions": [[8.1127, -4.1442, 6.5], [9.4648, -2.1327, 7.5508], [1.3521, 0.4563, 8.0761], [8.1127, -3.8648, 9.1269], [8.1127, -1.2759, 9.6523], [10.8169, -4.1442, 6.5], [12.169, -2.1327, 7.5508], [4.0563, 0.4563, 8.0761], [10.8169, -3.8648, 9.1269], [10.8169, -1.2759, 9.6523], [5.4085, 2.1885, 6.5], [6.7606, 4.2, 7.5508], [6.7606, 0.4563, 8.0761], [5.4085, 2.4679, 9.1269], [13.5211, -1.2759, 9.6523], [8.1127, 2.1885, 6.5], [9.4648, 4.2, 7.5508], [9.4648, 0.4563, 8.0761], [8.1127, 2.4679, 9.1269], [8.1127, 5.0568, 9.6523], [10.8169, 2.1885, 6.5], [4.0563, -2.1327, 7.5508], [12.169, 0.4563, 8.0761], [10.8169, 2.4679, 9.1269], [2.7042, -1.2759, 9.6523], [5.4085, -4.1442, 6.5], [6.7606, -2.1327, 7.5508], [14.8732, 0.4563, 8.0761], [5.4085, -3.8648, 9.1269], [5.4085, -1.2759, 9.6523], [1.3563, 0.7247, 10.6724], [9.4727, -3.037, 11.2329], [8.1357, -1.0109, 12.2808], [8.1266, -4.8216, 12.7293], [8.7712, -3.6249, 14.7466], [9.4736, -0.1318, 14.3576], [4.0539, 0.728, 10.6792], [12.1636, -2.9977, 11.2423], [10.8146, -1.0085, 12.2823], [2.68, 1.6171, 12.8175], [12.1691, -2.7323, 13.8754], [12.1609, -0.138, 14.3225], [2.8671, 1.8513, 15.3129], [6.7744, 0.7065, 10.6884], [6.7609, 3.314, 11.2371], [13.5421, -1.0018, 12.2852], [5.4021, 1.576, 12.8142], [6.7459, 3.5826, 13.85], [14.8875, -0.0975, 14.3118], [5.4509, 1.8694, 15.2789], [9.4641, 0.7264, 10.6645], [9.4701, 3.34, 11.2493], [8.1108, 5.3151, 12.2774], [8.1193, 1.5863, 12.8185], [9.4627, 3.5791, 13.8561], [1.3332, -0.0655, 14.3068], [8.1242, 1.8711, 15.2682], [12.1554, 0.7055, 10.6918], [4.0581, -3.0118, 11.2343], [2.703, -0.9896, 12.2942], [10.8184, 1.5879, 12.8117], [4.0786, -2.7631, 13.8687], [4.0743, -0.144, 14.3413], [10.8475, 1.8605, 15.2652], [14.8534, 0.7183, 10.6441], [6.7693, -2.9985, 11.2337], [5.3997, -1.003, 12.2678], [13.53, 1.5759, 12.8006], [6.7337, -2.7187, 13.8325], [6.784, -0.1307, 14.3178], [13.5214, 1.8544, 15.2699]]}}, "notes_on_the_results": {"doubts": ["Hop 4's Vineyard prefactor from form 1 is 1800 THz, about a hundredfold or more from our hops' median. We haven't tested whether the harmonic approximation holds there, so the rates or diffusion that rest on it, in PBEsol and RPBE, may be far off."]}}}, "repeated in a wider and thicker slab of 128 sites, with no vibrations": {"formation energy, eV": {"r²SCAN": 0.77, "PBEsol": 0.8, "RPBE": 0.7}, "migration barrier, eV": {"along [010]": {"r²SCAN": 1.14, "PBEsol": 1.24, "RPBE": 1.08}, "across [010]": {"r²SCAN": 2.32, "PBEsol": 2.65, "RPBE": 2.32}}, "notes": ["Some of its structures, but not all, have moments on the slab's held underside, and their magnetism lowers them by up to 0.18 eV in r²SCAN. So that much of its energies' differences may not be the defect's own.", "The search found other magnetic states, lower by up to 0.18 eV in r²SCAN. Their energies are used, but their structures weren't relaxed again. r²SCAN tends to overstate metals' magnetism."]}, "for reference, copper's vacancy on (111), calculated alike": {"migration barrier, eV": {"r²SCAN": 0.74, "PBEsol": 0.75, "RPBE": 0.63}, "activation energy, with its formation, eV": {"r²SCAN": 1.61, "PBEsol": 1.68, "RPBE": 1.35}}, "doubts": ["Some of these results are doubtful; see the notes after them."], "notes_on_the_results": {"doubts": ["The search found other magnetic states, lower by up to 0.13 eV in r²SCAN. Their energies are used, but their structures weren't relaxed again. r²SCAN tends to overstate metals' magnetism."]}, "run_times": ["r²SCAN relaxation of the crystal, and its stresses in each functional, in the DFT code (2 atoms): 28 s on 16 vCPUs (AMD EPYC).", "r²SCAN relaxation of the clean face in the DFT code, 2 runs (12 to 16 atoms): 56 to 73 s each on 16 vCPUs (Intel Xeon).", "r²SCAN relaxation, 2 runs (72 to 127 atoms): 50 to 228 s each on 16 vCPUs (AMD EPYC, Intel Xeon).", "r²SCAN single point, with a search for lower electronic states, in the DFT code, 9 runs (72 to 128 atoms): 75 to 327 s each on one H100.", "PBEsol single point, with a search for lower electronic states, in the DFT code, 6 runs (72 to 128 atoms): 17 to 31 s each on one H100.", "RPBE single point, with a search for lower electronic states, in the DFT code, 10 runs (71 to 128 atoms): 15 to 33 s each on one H100.", "r²SCAN vibrations in the DFT code (72 atoms): 51 s on one H100.", "search for forms and paths on a learned potential, 3 runs (71 to 127 atoms): 375 to 911 s each on 16 vCPUs (AMD EPYC).", "r²SCAN single points on proposed structures in the DFT code, 6 runs (71 to 127 atoms): 14 to 23 s each on one H100.", "r²SCAN relaxation, 7 runs (71 to 128 atoms): 10 to 19 s each on one H100.", "r²SCAN climbing-image elastic band in the DFT code, 4 runs (71 to 127 atoms): 33 to 63 s each on one H100.", "r²SCAN climbing-image elastic band in the DFT code, 6 runs (71 to 127 atoms): 892 to 4,091 s each on 16 vCPUs (Intel Xeon, Intel Xeon 6975P-C).", "r²SCAN single point, with a search for lower electronic states, in the DFT code, 8 runs (71 to 127 atoms): 1,468 to 20,673 s each on 16 vCPUs (AMD EPYC, AMD EPYC 9755, AMD EPYC 9R45, Intel Xeon).", "PBEsol single point, with a search for lower electronic states, in the DFT code, 11 runs (71 to 127 atoms): 153 to 1,041 s each on 16 vCPUs (AMD EPYC, AMD EPYC 9755, Intel Xeon, Intel Xeon 6975P-C).", "RPBE single point, with a search for lower electronic states, in the DFT code, 7 runs (71 to 127 atoms): 179 to 950 s each on 16 vCPUs (AMD EPYC, AMD EPYC 9755, Intel Xeon, Intel Xeon 6975P-C).", "r²SCAN vibrations, for some of the atoms, in the DFT code, 7 runs (71 atoms): 101 to 150 s each on one H100.", "r²SCAN single point, with a search for lower electronic states, in the DFT code, in which at least one calculation stopped for want of memory, 4 runs (127 atoms): 7,354 to 16,123 s each on 16 vCPUs (AMD EPYC, Intel Xeon, Intel Xeon Platinum 8375C)."]}